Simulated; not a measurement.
{"formula": "Ag2NiPO4", "space_group": "Pmn2_1", "property": "plasma frequency and Fermi velocity", "method": {"name": "r²SCAN+U (U = 2.4 eV on Ni)", "program": "The DFT code and BoltzTraP2 26.3.1", "known_error": "In our tests on 28 metals, its plasma frequencies missed the measured ones by 13% in the median and were mostly too high, most of all in the magnets Fe and FeSn, at 1.7 and 2.6 times the measured."}, "notes": ["BoltzTraP2 interpolated the bands from 3161 irreducible k-points. The sums over the Fermi surface are at 300 K, without spin–orbit coupling. The plasma frequency is Drude's, unscreened. All electrons are taken to have one mean free path λ, which isn't calculated. Correlations that make electrons heavier are left out.", "These figures depend on the U, and this method can leave a real Mott insulator metallic.", "These are the figures of the magnetic order that is given, and can change much with that order.", "The remaining notes are on the crystal's structure and ground state.", "r²SCAN+U can choose the wrong magnetic order, or give one to a crystal that really has none."], "caution": "The crystal's structure or ground state is in some doubt; see the notes after the results.", "structure": {"cell": {"a": 6.208, "b": 7.123, "c": 4.735}, "sites": [["Ag", "4b", 0.235, 0.1093, 0], ["Ni", "2a", 0, 0.6579, 0.0077], ["P", "2a", 0, 0.3966, 0.5307], ["O", "2a", 0, 0.4003, 0.8553], ["O", "2a", 0, 0.6007, 0.4193], ["O", "4b", 0.1998, 0.2867, 0.4289]], "relaxed_in": "r²SCAN+U (U = 2.4 eV on Ni)", "starting_structure": "a calculated one from the Alexandria database"}, "values": {"plasma_frequency_eV": 2.65, "rms_fermi_velocity_1e5_m_per_s": 6.15, "resistivity_times_mean_free_path_1e-16_ohm_m2": 43.3, "lowest_plasma_frequency_eV": 0.6, "highest_plasma_frequency_eV": 3.36, "resistivity_times_mean_free_path_along_best_axis_1e-16_ohm_m2": 27.3, "resistivity_times_mean_free_path_along_worst_axis_1e-16_ohm_m2": 843}, "ground_state": {"method": "r²SCAN+U", "program": "dft", "energy_above_hull_meV_per_atom": 183, "magnetic_order": "antiferromagnetic"}, "notes_on_the_results": {"notes": ["The plasma frequency is 3.36 eV along c, 3.06 along a and 0.60 along b, with a root mean square of 2.65. On their own k-mesh, these sums have 0.093 states per eV and atom at the Fermi level.", "The resistivity times λ is 27.3 × 10⁻¹⁶ Ω m² along c, 31.7 along a and 843 along b, with a harmonic mean of 43.3.", "The remaining notes are on the crystal's structure and ground state.", "The crystal comes out as a metal with its U, which suits insulators: a U favours moments, and an order of charges or orbitals that would open a gap can be missed."]}, "run_times": {"this_property": ["r²SCAN+U single point with band energies, 28 runs (32 atoms, 245 k-points, spin-polarised): from 2.2 min (bands at 63 k-points) to 14 min (bands at 263 k-points) on 16 vCPUs, summing to 2.2 h.", "BoltzTraP2, band interpolation and Boltzmann transport, 5 runs (32 atoms): from 3 s (6 bands, 63 irreducible k-points) to 52 s (8 bands, 3,161 irreducible k-points) on 4 vCPUs (AMD EPYC), summing to 67 s.", "Together these used 36 vCPU-hours."]}}